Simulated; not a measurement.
{"material": "amorphous Zr₄₈Ta₃₃Cu₁₉", "family": "amorphous metals", "design": {"base": "Zr", "second": "Ta", "second_percent": 33, "third": "Cu", "third_percent": 19, "fourth": null, "fourth_percent": 0}, "nominal_atomic_percent": {"Cu": 19.0, "Ta": 33.0, "Zr": 48.0}, "method": "One cell of this glass, which learned potentials quenched from the melt and DFT then relaxed. One cell's values scatter about the glass's. So fast a quench leaves more disorder than a real glass has, and the composition may really crystallise or unmix. VASP then calculated the cells in r²SCAN at one k-point, without spin. A cell counts as relaxed if no force is over 0.15 eV/Å. For the moduli, our DFT code relaxed the atoms of this cell further, to a tolerance of 0.01 eV/Å, in r²SCAN at one k-point, at VASP's volume and with spin treated as in VASP. No atom moved by more than 0.07 Å. Our DFT code then relaxed the atoms again under each of six strains, at ±1%. A cell gives no moduli if an atom then moves by over 0.15 Å. One k-point is coarse for a metal, so a finer mesh could move the moduli either way. The moduli are Voigt's averages, an upper bound. Neighbours are counted within the mean of their solid-angle shells, and their means are over the atoms. The mean bond length averages each kind of bond's median. The formation energy is from the elements' crystals and molecules, whose runs had their own cutoff and k-meshes, with no correction.", "check_against_measurements": {"summary": "Against measurements on amorphous metals, this method's mean error, and its root-mean-square error in a change, were: density 3% high and 9% (31 cases); Young's modulus 9% low and 17% (58 cases, and 2 with no value). Over amorphous materials of all sorts, they were 1% high and 2% for 50 bond lengths, and 1% high and 13% for 53 coordination numbers. No formation energy or thermal conductivity was compared. Magnetisations were compared almost only for alloys rich in Fe, Co and Ni. The spins start parallel, so a dilute alloy can keep a moment here and really be no ferromagnet, as Co₄₅Y₅₅ did, with 0.12 T. Moduli for which DFT relaxed the atoms under strain, as here, weren't compared with measurements. In those that were, a learned potential proposed how the atoms shift, which relaxes them less fully, and so gives stiffer values. So this record's method is probably further below measured moduli, on average, than that comparison shows.", "properties": {"density": {"bar": "missed, with an error in a change of 9%, against a bar of 5.5% and 80% for predicting no change", "least_change_taken_as_resolved": "10%"}, "Young's modulus": {"bar": "unchecked", "least_change_taken_as_resolved": "22%"}}}, "atoms_in_the_cell": {"Cu": 19, "Ta": 33, "Zr": 48}, "density_g_per_cm3": 9.838, "youngs_modulus_gpa": 72.414, "mean_coordination": 12.26, "mean_bond_length_angstrom": 3.022, "formation_energy_ev_per_atom": 0.105, "bulk_modulus_gpa": 121.209, "shear_modulus_gpa": 25.854, "failures": [], "structure_from_the_learned_potential": {"cubic_cell_side_angstrom": 12.529, "positions_angstrom": {"Cu": [[5.981, 10.706, 2.948], [3.809, 11.465, 1.756], [7.913, 1.502, 2.152], [6.743, 1.842, 4.755], [2.485, 3.03, 7.543], [2.636, 9.537, 7.401], [10.068, 1.126, 3.051], [8.514, 9.493, 11.961], [3.687, 0.819, 4.492], [1.077, 10.022, 4.23], [1.373, 11.703, 2.572], [8.777, 5.158, 8.465], [5.723, 12.08, 5.264], [8.555, 9.778, 3.312], [1.405, 12.339, 4.985], [4.049, 9.366, 12.4], [12.504, 1.166, 3.599], [8.183, 1.382, 9.559], [4.428, 4.733, 7.912]], "Ta": [[10.444, 5.587, 2.792], [6.402, 5.819, 9.083], [7.984, 6.971, 3.6], [9.659, 8.48, 5.434], [3.706, 3.729, 1.037], [0.835, 3.369, 9.452], [0.31, 5.453, 4.657], [8.529, 4.003, 11.128], [9.652, 3.099, 1.143], [1.548, 8.864, 11.802], [9.873, 0.975, 11.434], [1.734, 2.358, 12.042], [4.598, 3.441, 3.769], [5.721, 5.54, 2.309], [4.385, 1.328, 12.147], [0.275, 7.08, 1.344], [12.476, 0.835, 10.439], [11.534, 7.997, 11.504], [6.028, 5.726, 11.748], [0.924, 11.166, 9.244], [6.485, 3.361, 0.681], [8.058, 12.223, 4.048], [2.487, 1.428, 2.051], [11.09, 3.274, 4.119], [8.194, 5.701, 1.059], [2.676, 1.084, 9.628], [11.944, 7.22, 6.736], [7.197, 1.085, 12.052], [12.405, 9.864, 1.295], [1.946, 7.732, 5.495], [3.38, 5.155, 5.545], [10.736, 5.623, 12.48], [10.669, 12.08, 8.661]], "Zr": [[1.178, 5.653, 11.477], [11.529, 3.262, 11.52], [1.82, 5.715, 7.893], [8.176, 11.195, 10.006], [0.862, 8.251, 9.006], [5.483, 0.881, 2.39], [5.808, 10.358, 7.757], [3.658, 4.037, 10.464], [6.173, 8.555, 10.467], [2.526, 9.064, 2.193], [0.284, 3.809, 1.795], [7.982, 3.233, 6.898], [6.195, 2.979, 9.763], [10.216, 1.094, 5.864], [7.839, 7.751, 7.632], [11.976, 0.696, 1.031], [2.033, 11.788, 12.245], [10.404, 9.098, 8.753], [11.011, 11.197, 3.736], [8.66, 7.093, 10.852], [9.762, 5.55, 5.757], [3.175, 12.107, 7.163], [5.455, 0.123, 9.595], [4.549, 7.627, 7.126], [3.647, 7.142, 10.061], [11.209, 10.814, 11.401], [11.908, 8.097, 3.852], [4.634, 7.523, 4.0], [9.876, 8.306, 1.454], [6.567, 8.393, 1.334], [12.086, 3.902, 6.866], [6.376, 5.475, 5.775], [9.104, 10.817, 6.521], [12.373, 10.298, 6.565], [3.714, 10.43, 4.719], [3.574, 10.34, 9.885], [1.788, 2.787, 4.791], [8.02, 3.857, 3.584], [0.471, 0.984, 7.379], [7.459, 0.463, 7.214], [8.968, 11.641, 1.123], [3.655, 6.828, 0.501], [4.855, 2.337, 6.626], [2.485, 5.644, 2.923], [10.355, 2.538, 8.787], [11.206, 5.745, 9.363], [6.724, 9.25, 5.144], [5.917, 11.163, 12.49]]}}, "structure_relaxed_by_dft": {"cubic_cell_side_angstrom": 12.495, "positions_angstrom": {"Cu": [[5.766, 10.513, 2.973], [3.788, 11.438, 1.476], [7.84, 1.497, 2.326], [6.807, 1.783, 4.771], [2.458, 3.043, 7.463], [2.676, 9.347, 7.487], [10.048, 1.121, 3.0], [8.473, 9.555, 11.97], [3.524, 0.608, 4.35], [1.013, 9.939, 4.04], [1.586, 11.792, 2.613], [8.703, 5.097, 8.517], [5.567, 12.06, 5.233], [8.627, 9.672, 3.379], [1.336, 12.167, 5.02], [4.142, 9.341, 12.381], [12.487, 1.081, 3.644], [8.023, 1.477, 9.551], [4.631, 4.601, 7.735]], "Ta": [[10.44, 5.589, 2.814], [6.34, 5.899, 9.136], [8.041, 6.994, 3.593], [9.561, 8.331, 5.59], [3.908, 3.709, 0.76], [0.738, 3.392, 9.344], [0.382, 5.402, 4.655], [8.485, 4.078, 11.074], [9.644, 3.094, 1.175], [1.584, 8.903, 11.907], [9.773, 0.994, 11.433], [1.738, 2.439, 11.919], [4.664, 3.264, 3.695], [5.704, 5.471, 2.314], [4.306, 1.21, 12.043], [0.38, 7.162, 1.466], [12.342, 0.878, 10.369], [11.597, 8.023, 11.52], [6.049, 5.664, 11.782], [0.771, 11.114, 9.231], [6.662, 3.367, 0.823], [7.933, 12.045, 4.092], [2.537, 1.606, 1.967], [11.173, 3.255, 4.026], [8.228, 5.726, 1.096], [2.576, 1.086, 9.487], [11.94, 7.156, 6.691], [7.128, 1.095, 12.07], [12.449, 9.995, 1.467], [1.975, 7.622, 5.365], [3.544, 5.081, 5.42], [10.748, 5.673, 12.457], [10.641, 12.038, 8.666]], "Zr": [[1.16, 5.665, 11.401], [11.419, 3.343, 11.411], [1.886, 5.708, 7.79], [8.194, 11.186, 9.938], [0.852, 8.221, 9.037], [5.417, 0.754, 2.335], [5.804, 10.302, 7.865], [3.49, 4.072, 10.173], [6.126, 8.583, 10.55], [2.732, 9.042, 2.245], [0.251, 3.876, 1.664], [7.606, 3.275, 7.006], [6.007, 3.056, 10.004], [9.967, 1.3, 5.686], [7.947, 7.751, 7.8], [11.977, 0.807, 1.022], [1.829, 11.87, 12.146], [10.454, 9.1, 8.743], [10.943, 11.18, 3.748], [8.678, 7.121, 10.925], [9.725, 5.35, 5.796], [3.092, 11.963, 7.173], [5.374, 0.191, 9.48], [4.596, 7.599, 7.046], [3.616, 7.277, 9.959], [11.197, 10.849, 11.485], [11.699, 8.076, 3.89], [4.727, 7.458, 3.976], [9.913, 8.333, 1.427], [6.558, 8.328, 1.351], [12.135, 3.905, 6.815], [6.561, 5.739, 5.784], [9.2, 10.86, 6.479], [12.467, 10.19, 6.507], [3.645, 10.19, 4.873], [3.489, 10.434, 9.966], [1.848, 2.72, 4.755], [8.025, 3.902, 3.621], [0.316, 0.952, 7.25], [7.42, 0.418, 7.2], [9.01, 11.686, 1.253], [3.565, 6.769, 0.475], [4.705, 2.098, 6.546], [2.524, 5.392, 2.833], [10.231, 2.527, 8.652], [11.144, 5.831, 9.296], [6.708, 9.25, 5.232], [6.065, 11.12, 12.366]]}}, "run_times": ["tight r²SCAN relaxation in our DFT code, 6 runs (100 atoms): 76 to 165 s each on 16 vCPUs (AMD EPYC, Intel Xeon).", "r²SCAN relaxations in our DFT code at a strain of each sign, 29 runs (100 atoms): 114 to 454 s each on 16 vCPUs (AMD EPYC, Intel Xeon)."]}